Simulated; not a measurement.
{"formula": "Ni15Al4Sb", "space_group": "P4/mmm", "property": "orbital make-up of the electronic states", "method": {"name": "r²SCAN, with Löwdin's projections of the states", "program": "our DFT code", "known_error": "In our tests on 61 crystals, our DFT code and VASP agreed within 0.05 eV on a centre and 1 point on a share nine times in ten, but another choice of orbitals often changes a share by 10 to 60% of itself, and typically moves a centre by 0.1 eV, or by 0.3 for an early metal's d and 0.7 for a metal's p."}, "notes": ["Our DFT code projects the states on free atoms' orbitals, made orthogonal by Löwdin's method, and our own script averages over energy, so counts and shares are approximate.", "A shell's centre is the mean energy of the middle 80% of its filled states, over all its element's atoms, and its marks are the means around their 10% and 90% points. Its count includes its share of the bonds, so a formally empty shell has one too.", "Energies are from the Fermi level, and states are counted down to −12 eV, or −17 for Al 3p, Sb 5s and Sb 5p. A shell may have gaps between its marks, so its centre is a mean and needn't be a level. Weight in a distant band can pull a mark far out, and the centre too.", "Densities of states are of both spins, and are converged to about 5%, except beside narrow peaks and in dips. Those at the Fermi level are averaged over about 0.1 eV, so beside a steep edge they take in its tail.", "The rest of the states lies in shells that aren't named, such as most elements' outer s, or in no orbital, as between the atoms. Most metals' empty p shells aren't projected on, so their neighbours' counts and shares take in part of that weight.", "These states are calculated without spin–orbit coupling, which would split Sb 5p."], "caution": "The crystal's structure or ground state is in some doubt; see the notes after the results.", "structure": {"cell": {"a": 3.569, "c": 17.719}, "sites": [["Ni", "1a", 0, 0, 0], ["Ni", "2e", 0, 0.5, 0.5], ["Ni", "2g", 0, 0, 0.205], ["Ni", "2g", 0, 0, 0.4018], ["Ni", "4i", 0, 0.5, 0.1076], ["Ni", "4i", 0, 0.5, 0.304], ["Al", "2h", 0.5, 0.5, 0.2068], ["Al", "2h", 0.5, 0.5, 0.4021], ["Sb", "1c", 0.5, 0.5, 0]], "relaxed_in": "r²SCAN", "starting_structure": "a calculated one from the Materials Project"}, "values": {"filled_shells": {"Ni 3d": {"electrons_per_atom": 8.9, "centre_eV": -2.05, "lower_mark_eV": -3.9, "upper_mark_eV": -0.7}, "Al 3p": {"electrons_per_atom": 2.4, "centre_eV": -4.34, "lower_mark_eV": -7.4, "upper_mark_eV": -1.8}, "Sb 5s": {"electrons_per_atom": 1.6, "centre_eV": -10.94, "lower_mark_eV": -12.9, "upper_mark_eV": -3.7}, "Sb 5p": {"electrons_per_atom": 3.5, "centre_eV": -5.53, "lower_mark_eV": -7.8, "upper_mark_eV": -2.4}}, "states_at_the_fermi_level_per_eV_per_atom": 0.53, "mean_states_per_eV_per_atom_in_ranges_from_the_fermi_level": {"−1.5 to 0 eV": 1.84, "−0.3 to 0 eV": 0.5, "0 to 0.3 eV": 0.58, "0 to 1.5 eV": 0.43}, "shares_at_the_fermi_level_percent": {"Ni 3d": 83, "Al 3p": 6, "Sb 5p": 1, "the rest": 10}, "states_at_the_fermi_level_per_eV_per_atom_of_its_element": {"Ni 3d": 0.58, "Al 3p": 0.15, "Sb 5s": 0.021, "Sb 5p": 0.15}}, "ground_state": {"method": "r²SCAN", "program": "our DFT code", "energy_above_hull_meV_per_atom": 7, "magnetic_order": "antiferromagnetic", "kind_of_order_is_decided_in_this_method": false}, "notes_on_the_results": {"notes": ["Within 1.5 eV of the Fermi level the density of states, per eV and atom and averaged over about 0.1 eV, is highest (3.17) at −1.30 eV. It stays above half of that from −1.98 to −0.63 eV, which reaches beyond those 1.5 eV. Within 1.5 eV of the Fermi level it is lowest (0.35) at the upper end of that range.", "The remaining notes are on the crystal's structure and ground state.", "The magnetic order is undecided, since the lowest states are too close to rank with confidence. DFT often gives a metal weak moments that the real one lacks, so this one's may not be real."]}, "run_times": {"this_property": ["Our DFT code, r²SCAN single point with density of states (40 atoms, 300 k-points, 972-point k-mesh for the density of states, spin-polarised): 14 min on 16 vCPUs (Intel Xeon)."]}}